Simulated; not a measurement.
{"material": "Cr on 6H-SiC(0001)", "family": "contacts to silicon carbide", "design": {"semiconductor": "6H-SiC", "face": "(0001)", "contact": "Cr"}, "name": "Cr on 6H-SiC(0001)", "semiconductor": "6H-SiC", "semiconductor_face": "(0001)", "contact": "Cr", "contact_structure": "bcc", "contact_space_group": "Im-3m", "spin": "none, so any magnetic order is left out", "terminating_element": null, "segregated_element": null, "method": "Periodic cells of alternating semiconductor and contact, each with two interfaces and its own orientation of the contact, which takes the strain. The learned potential PET-MAD chose each cell's endings and arrangement. Our DFT code then relaxed all but the semiconductor's middle in r²SCAN (PAW, 480 eV). A barrier joins r²SCAN's Fermi level to the bulk's HSE06 band edges through the electrostatic potential in that middle, with spin–orbit coupling in the valence edge. It is the named face's, and the interface energy is the mean of that face's and the opposite one's. The interface energy is against the bulk semiconductor and the strained contact, whose strain energy is the learned potential's, at the chemical potentials given, which are in the middle of any range that is left free, and against the pure element for any added atoms. That with no reservoir has each cell at the potentials that favour it least, of those that the two crystals allow. A relaxation has settled once its forces are under 0.12 eV/Å and the next step promises under 0.03 eV, or once they are under 0.35 eV/Å and two steps have gained under 0.03 eV.", "check_against_measurements": {"summary": "This method failed its comparison with measurements on such contacts. Against 8 published barriers of cleanly laid or reacted contacts on bare 6H-SiC, it was 0.39 eV off (root mean square), and 0.18 eV too high on average. Seven more, on oxygen-covered 3C-SiC, were 0.71 eV too low. Over all 15, the difference between two contacts was 0.51 eV off, which is worse than the 0.41 eV of predicting none, and had the right sign in only 12 of 23 pairs that differ by 0.2 eV or more. Most compounds, and interface energies, are unchecked. The calculated gaps are 0.11 to 0.14 eV under the measured ones in Hara's thesis (Kyoto University). So these values are this method's, and aren't known to be a real contact's.", "properties": {}}, "notes": ["on this polar face the barrier is rough, as the potential's slope in the semiconductor's middle is followed in a straight line to the face", "every interface is clean and at 0 K; the search lets the outer 3 to 4 Å of each crystal mix, which for a reactive metal can take up most or all of the contact, as that may be only 11 Å thick", "the search is short and can miss the lowest arrangement, and the barriers have no image lowering or band bending", "the k-mesh is shifted to leave out the zone's centre, so states at a band's very edge aren't sampled; a negative barrier means that the Fermi level lies in the band, and its size is rough", "VASP supplied the band edges' small steps from the k-mesh to the true extrema, and the spin–orbit shift", "the search could add or remove outer atoms, so the element that meets the contact needn't be the one that usually ends this face"], "caution": "Some of these results are doubtful; see the notes after them.", "electron_barrier_eV": 1.17, "hole_barrier_eV": 1.74, "hse06_band_gap_eV": 2.91, "interface_energy_J_per_m2": 2.27, "interface_energy_with_no_reservoir_J_per_m2": 2.58, "values_are": "means over the cells", "cells_without_a_result": 0, "barrier_standard_error_eV": 0.24, "barrier_standard_error_is": "from these cells' scatter", "chemical_potentials_against_the_elements_eV": {"Si": -0.36, "C": -0.36, "Cr": 0.0}, "cells": [{"contact_face": "(310)", "contact_strains_percent": [-0.1, -2.7], "area_angstrom2": 49.2, "formula": "C51Cr54Si53", "electron_barrier_eV": 0.7, "hole_barrier_eV": 2.21, "interface_energy_J_per_m2": 2.31, "rough_electron_barrier_at_the_opposite_face_eV": 2.01, "k_mesh": [4, 4, 1], "largest_force_eV_per_angstrom": 0.082, "relaxation_settled": true, "thickest_mixed_layer_angstrom": 0.4, "contact_atoms": 54, "contact_atoms_over_3.6_angstrom_from_the_semiconductors": 27, "structure_from_the_learned_potential": {"lattice_angstrom": [[-6.153, 0.0, 0.0], [1.538, -7.993, 0.0], [-1.127, 0.636, 34.442]], "species": ["Cr", "Cr", "Cr", "Cr", "Cr", "Cr", "Cr", "Cr", "Cr", "Cr", "Cr", "Cr", "Si", "Cr", "Cr", "Si", "Si", "Si", "Si", "C", "C", "C", "C", "C", "C", "Si", "Si", "Si", "Si", "Si", "Si", "C", "C", "C", "C", "C", "C", "Si", "Si", "Si", "Si", "Si", "Si", "C", "C", "C", "C", "C", "C", "Si", "Si", "Si", "Si", "Si", "Si", "C", "C", "C", "C", "C", "C", "Si", "Si", "Si", "Si", "Si", "Si", "C", "C", "C", "C", "C", "C", "Si", "Si", "Si", "Si", "Si", "Si", "C", "C", "C", "C", "C", "C", "Si", "Si", "Si", "Si", "Si", "Si", "C", "C", "C", "C", "C", "C", "Si", "Si", "Si", "Si", "Si", "Si", "C", "C", "C", "C", "C", "C", "Si", "Si", "Si", "Si", "Si", "Si", "C", "C", "Cr", "Cr", "C", "Cr", "Cr", "Cr", "Cr", "Cr", "Cr", "Cr", "Cr", "Cr", "Cr", "Cr", "Cr", "Cr", "Cr", "Cr", "Cr", "Cr", "Cr", "Cr", "Cr", "Cr", "Cr", "Cr", "Cr", "Cr", "Cr", "Cr", "Cr", "Cr", "Cr", "Cr", "Cr", "Cr", "Cr", "Cr", "Cr", "Cr", "Cr"], "cartesian_positions_angstrom": [[-1.887, -6.208, -13.089], [-3.806, -4.192, -13.076], [-5.753, -2.198, -13.043], [-1.523, -0.209, -13.032], [-4.138, -6.428, -12.255], [0.018, -4.357, -12.215], [-3.733, -0.37, -12.096], [-1.852, -2.395, -12.072], [-0.14, -6.54, -11.358], [-2.171, -4.718, -11.317], [-4.117, -2.526, -11.271], [0.08, -0.653, -11.246], [-4.473, -4.714, -10.604], [-0.119, -2.99, -10.165], [-2.004, -0.735, -10.176], [-1.709, -6.454, -9.677], [-4.701, -6.9, -9.646], [-2.57, -3.174, -9.606], [-4.401, -0.82, -9.596], [0.008, -3.519, -7.992], [-1.571, -0.869, -7.905], [-4.614, -6.273, -7.865], [-3.036, -3.534, -7.822], [-1.567, -6.228, -7.828], [-4.612, -0.891, -7.755], [-0.009, -5.286, -7.344], [-4.622, -2.691, -7.27], [-1.484, -2.627, -7.252], [-3.085, -5.324, -7.255], [-3.052, -0.014, -7.196], [-0.042, -0.051, -7.194], [-3.088, -5.329, -5.356], [-4.615, -2.674, -5.352], [-0.003, -5.32, -5.394], [-1.526, -2.659, -5.338], [-3.074, 0.0, -5.311], [-0.01, -0.006, -5.316], [-4.627, -6.212, -4.732], [0.004, -3.554, -4.73], [-1.537, -6.211, -4.733], [-3.072, -3.55, -4.732], [-4.615, -0.897, -4.72], [-1.541, -0.893, -4.704], [-4.615, -6.217, -2.831], [0.0, -3.553, -2.831], [-1.538, -6.217, -2.831], [-3.077, -3.553, -2.831], [-4.615, -0.888, -2.831], [-1.538, -0.888, -2.831], [0.0, -7.105, -2.204], [-1.538, -4.441, -2.204], [-3.077, -7.105, -2.204], [-4.615, -4.441, -2.204], [0.0, -1.776, -2.204], [-3.077, -1.776, -2.204], [0.0, -7.105, -0.317], [-1.538, -4.441, -0.317], [-3.077, -7.105, -0.317], [-4.615, -4.441, -0.317], [0.0, -1.776, -0.317], [-3.077, -1.776, -0.317], [-3.077, -5.329, 0.314], [-4.615, -2.664, 0.314], [0.0, -5.329, 0.314], [-1.538, -2.664, 0.314], [-3.077, 0.0, 0.314], [0.0, 0.0, 0.314], [-3.077, -5.329, 2.206], [-4.615, -2.664, 2.206], [0.0, -5.329, 2.206], [-1.538, -2.664, 2.206], [-3.077, 0.0, 2.206], [0.0, 0.0, 2.206], [0.0, -7.105, 2.831], [-1.538, -4.441, 2.831], [-3.077, -7.105, 2.831], [-4.615, -4.441, 2.831], [0.0, -1.776, 2.831], [-3.077, -1.776, 2.831], [-0.001, -7.1, 4.725], [-1.541, -4.441, 4.727], [-3.074, -7.11, 4.724], [-4.615, -4.44, 4.719], [0.001, -1.77, 4.727], [-3.076, -1.778, 4.73], [-4.608, -6.217, 5.337], [0.001, -3.548, 5.333], [-1.543, -6.219, 5.347], [-3.081, -3.558, 5.348], [-4.611, -0.89, 5.356], [-1.541, -0.88, 5.345], [-0.0, -3.545, 7.217], [-4.603, -6.215, 7.226], [-1.542, -0.873, 7.244], [-1.545, -6.221, 7.251], [-3.087, -3.562, 7.253], [-4.609, -0.893, 7.274], [0.011, -5.324, 7.82], [-1.54, -2.658, 7.828], [-4.613, -7.98, 7.867], [-4.627, -2.679, 7.882], [-1.535, -7.987, 7.89], [-3.082, -5.337, 7.885], [0.024, -5.31, 9.672], [-1.551, -2.641, 9.699], [-4.611, -7.962, 9.759], [-4.629, -2.677, 9.815], [-3.067, -5.318, 9.825], [-1.55, -7.97, 9.845], [-1.468, -6.146, 10.344], [-1.523, -0.882, 10.362], [-3.044, -3.527, 10.349], [-0.083, -3.582, 10.392], [-4.654, -0.892, 10.404], [-4.666, -6.201, 10.489], [-2.839, -3.506, 12.226], [-1.031, -5.754, 12.233], [-1.288, -7.752, 12.245], [-3.082, -5.527, 12.248], [-4.648, -1.22, 12.258], [-4.849, -3.295, 12.296], [-0.576, -1.407, 12.534], [-1.001, -3.818, 12.999], [0.796, -5.832, 13.055], [-2.918, -1.808, 13.256], [-3.412, -7.662, 13.364], [0.478, -7.957, 14.159], [-1.452, -6.018, 14.16], [-3.361, -4.019, 14.153], [-5.253, -1.977, 14.211], [0.522, -4.191, 14.957], [-3.714, -6.143, 15.047], [-1.379, -2.202, 15.074], [-3.316, -0.17, 15.085], [-1.723, -4.365, 15.899], [0.188, -6.36, 15.92], [-3.661, -2.382, 15.943], [-5.583, -0.369, 15.99], [-2.075, -6.569, 16.859], [-1.692, -0.577, 16.869], [-3.997, -4.572, 16.833], [0.234, -2.575, 16.856], [-3.956, -0.772, 17.78], [-2.032, -2.768, 17.757], [-4.339, -6.768, 17.762], [-0.102, -4.764, 17.719], [-4.298, -2.967, 18.661], [-2.371, -4.963, 18.645], [-0.065, -0.968, 18.681], [-0.45, -6.963, 18.666], [-4.635, -5.16, 19.529], [-2.714, -7.16, 19.588], [-0.406, -3.157, 19.554], [-2.341, -1.172, 19.603], [1.166, -7.366, 20.491], [-4.598, -1.353, 20.502], [-0.73, -5.357, 20.417], [-2.679, -3.366, 20.453]]}, "structure_relaxed_in_r2scan": {"lattice_angstrom": [[-6.153, 0.0, 0.0], [1.538, -7.993, 0.0], [-1.289, 0.464, 34.524]], "species": ["Cr", "Cr", "Cr", "Cr", "Cr", "Cr", "Cr", "Cr", "Cr", "Cr", "Cr", "Cr", "Si", "Cr", "Cr", "Si", "Si", "Si", "Si", "C", "C", "C", "C", "C", "C", "Si", "Si", "Si", "Si", "Si", "Si", "C", "C", "C", "C", "C", "C", "Si", "Si", "Si", "Si", "Si", "Si", "C", "C", "C", "C", "C", "C", "Si", "Si", "Si", "Si", "Si", "Si", "C", "C", "C", "C", "C", "C", "Si", "Si", "Si", "Si", "Si", "Si", "C", "C", "C", "C", "C", "C", "Si", "Si", "Si", "Si", "Si", "Si", "C", "C", "C", "C", "C", "C", "Si", "Si", "Si", "Si", "Si", "Si", "C", "C", "C", "C", "C", "C", "Si", "Si", "Si", "Si", "Si", "Si", "C", "C", "C", "C", "C", "C", "Si", "Si", "Si", "Si", "Si", "Si", "C", "C", "Cr", "Cr", "C", "Cr", "Cr", "Cr", "Cr", "Cr", "Cr", "Cr", "Cr", "Cr", "Cr", "Cr", "Cr", "Cr", "Cr", "Cr", "Cr", "Cr", "Cr", "Cr", "Cr", "Cr", "Cr", "Cr", "Cr", "Cr", "Cr", "Cr", "Cr", "Cr", "Cr", "Cr", "Cr", "Cr", "Cr", "Cr", "Cr", "Cr", "Cr"], "cartesian_positions_angstrom": [[-1.783, -6.11, -13.124], [-3.724, -4.103, -13.1], [-5.652, -2.086, -13.084], [-1.436, -0.115, -13.086], [-4.054, -6.345, -12.274], [0.114, -4.265, -12.269], [-3.646, -0.251, -12.095], [-1.759, -2.324, -12.103], [-0.069, -6.407, -11.373], [-2.109, -4.648, -11.343], [-4.057, -2.459, -11.298], [0.129, -0.558, -11.293], [-4.402, -4.656, -10.618], [-0.111, -3.01, -10.231], [-1.943, -0.773, -10.194], [-1.648, -6.445, -9.707], [-4.75, -6.875, -9.639], [-2.521, -3.151, -9.593], [-4.424, -0.828, -9.613], [0.008, -3.513, -7.985], [-1.561, -0.869, -7.897], [-4.605, -6.264, -7.875], [-3.023, -3.527, -7.831], [-1.557, -6.234, -7.854], [-4.6, -0.877, -7.771], [-0.005, -5.28, -7.341], [-4.614, -2.68, -7.278], [-1.478, -2.625, -7.234], [-3.069, -5.318, -7.266], [-3.044, -0.007, -7.196], [-0.031, -0.041, -7.199], [-3.083, -5.325, -5.363], [-4.613, -2.67, -5.356], [0.002, -5.32, -5.396], [-1.522, -2.654, -5.331], [-3.071, 0.008, -5.313], [-0.003, -0.004, -5.319], [-4.62, -6.211, -4.734], [0.007, -3.553, -4.73], [-1.534, -6.206, -4.733], [-3.069, -3.546, -4.733], [-4.609, -0.894, -4.721], [-1.538, -0.889, -4.705], [-4.615, -6.217, -2.831], [0.0, -3.553, -2.831], [-1.538, -6.217, -2.831], [-3.077, -3.553, -2.831], [-4.615, -0.888, -2.831], [-1.538, -0.888, -2.831], [0.0, -7.105, -2.204], [-1.538, -4.441, -2.204], [-3.077, -7.105, -2.204], [-4.615, -4.441, -2.204], [0.0, -1.776, -2.204], [-3.077, -1.776, -2.204], [0.0, -7.105, -0.317], [-1.538, -4.441, -0.317], [-3.077, -7.105, -0.317], [-4.615, -4.441, -0.317], [0.0, -1.776, -0.317], [-3.077, -1.776, -0.317], [-3.077, -5.329, 0.314], [-4.615, -2.664, 0.314], [0.0, -5.329, 0.314], [-1.538, -2.664, 0.314], [-3.077, 0.0, 0.314], [0.0, 0.0, 0.314], [-3.077, -5.329, 2.206], [-4.615, -2.664, 2.206], [0.0, -5.329, 2.206], [-1.538, -2.664, 2.206], [-3.077, 0.0, 2.206], [0.0, 0.0, 2.206], [0.0, -7.105, 2.831], [-1.538, -4.441, 2.831], [-3.077, -7.105, 2.831], [-4.615, -4.441, 2.831], [0.0, -1.776, 2.831], [-3.077, -1.776, 2.831], [0.005, -7.096, 4.727], [-1.534, -4.438, 4.727], [-3.07, -7.105, 4.724], [-4.611, -4.435, 4.718], [0.004, -1.764, 4.73], [-3.071, -1.774, 4.73], [-4.602, -6.208, 5.342], [0.006, -3.541, 5.34], [-1.537, -6.214, 5.353], [-3.074, -3.552, 5.351], [-4.604, -0.882, 5.361], [-1.537, -0.873, 5.355], [0.003, -3.538, 7.224], [-4.6, -6.206, 7.23], [-1.536, -0.867, 7.254], [-1.536, -6.216, 7.256], [-3.077, -3.557, 7.25], [-4.604, -0.882, 7.272], [0.016, -5.315, 7.837], [-1.535, -2.65, 7.85], [-4.606, -7.968, 7.878], [-4.614, -2.668, 7.876], [-1.531, -7.979, 7.911], [-3.072, -5.329, 7.892], [0.026, -5.306, 9.691], [-1.551, -2.643, 9.727], [-4.608, -7.949, 9.756], [-4.621, -2.662, 9.784], [-3.061, -5.308, 9.829], [-1.551, -7.96, 9.874], [-1.464, -6.133, 10.379], [-1.508, -0.873, 10.394], [-3.057, -3.515, 10.383], [-0.056, -3.57, 10.399], [-4.676, -0.894, 10.433], [-4.649, -6.199, 10.488], [-2.952, -3.572, 12.259], [-1.12, -5.832, 12.258], [-1.384, -7.845, 12.284], [-3.169, -5.598, 12.341], [-4.774, -1.301, 12.272], [-4.951, -3.358, 12.402], [-0.693, -1.537, 12.56], [-1.108, -3.906, 13.07], [0.722, -5.931, 13.12], [-3.023, -1.868, 13.304], [-3.489, -7.765, 13.401], [0.399, -8.05, 14.209], [-1.516, -6.099, 14.194], [-3.44, -4.114, 14.181], [-5.33, -2.068, 14.252], [0.439, -4.272, 15.014], [-3.813, -6.238, 15.108], [-1.472, -2.27, 15.111], [-3.397, -0.244, 15.128], [-1.797, -4.446, 15.957], [0.119, -6.451, 15.997], [-3.731, -2.45, 16.012], [-5.656, -0.448, 16.047], [-2.15, -6.65, 16.918], [-1.758, -0.652, 16.917], [-4.067, -4.646, 16.889], [0.168, -2.652, 16.903], [-4.023, -0.852, 17.829], [-2.103, -2.854, 17.814], [-4.411, -6.844, 17.82], [-0.177, -4.848, 17.782], [-4.378, -3.047, 18.724], [-2.443, -5.034, 18.7], [-0.136, -1.055, 18.741], [-0.518, -7.047, 18.73], [-4.705, -5.238, 19.595], [-2.79, -7.238, 19.645], [-0.472, -3.233, 19.604], [-2.412, -1.251, 19.654], [1.104, -7.438, 20.539], [-4.665, -1.426, 20.568], [-0.796, -5.449, 20.474], [-2.741, -3.434, 20.507]]}}, {"contact_face": "(110)", "contact_strains_percent": [1.2, -4.6], "area_angstrom2": 49.2, "formula": "C54Cr62Si61", "electron_barrier_eV": 1.35, "hole_barrier_eV": 1.56, "interface_energy_J_per_m2": 2.17, "rough_electron_barrier_at_the_opposite_face_eV": 1.16, "k_mesh": [4, 4, 1], "largest_force_eV_per_angstrom": 0.08, "relaxation_settled": true, "thickest_mixed_layer_angstrom": 2.0, "contact_atoms": 62, "contact_atoms_over_3.6_angstrom_from_the_semiconductors": 37, "structure_from_the_learned_potential": {"lattice_angstrom": [[-6.153, 0.0, 0.0], [1.538, -7.993, 0.0], [-2.602, 0.774, 39.007]], "species": ["Cr", "Cr", "Cr", "Cr", "Cr", "Cr", "Cr", "Cr", "Cr", "Si", "Cr", "Cr", "Cr", "Cr", "Cr", "Cr", "Cr", "Cr", "Cr", "Si", "Si", "Si", "Si", "Si", "C", "C", "C", "C", "C", "C", "Si", "Si", "Si", "Si", "Si", "Si", "C", "C", "C", "C", "C", "C", "Si", "Si", "Si", "Si", "Si", "Si", "C", "C", "C", "C", "C", "C", "Si", "Si", "Si", "Si", "Si", "Si", "C", "C", "C", "C", "C", "C", "Si", "Si", "Si", "Si", "Si", "Si", "C", "C", "C", "C", "C", "C", "Si", "Si", "Si", "Si", "Si", "Si", "C", "C", "C", "C", "C", "C", "Si", "Si", "Si", "Si", "Si", "Si", "C", "C", "C", "C", "C", "C", "Si", "Si", "Si", "Si", "Si", "Si", "C", "C", "C", "C", "C", "C", "Si", "Si", "Si", "Si", "Si", "Si", "C", "C", "C", "C", "C", "C", "Si", "Si", "Si", "Si", "Si", "Si", "Cr", "Cr", "Cr", "Cr", "Cr", "Cr", "Cr", "Si", "Cr", "Cr", "Cr", "Cr", "Cr", "Cr", "Cr", "Cr", "Cr", "Cr", "Cr", "Cr", "Cr", "Cr", "Cr", "Cr", "Cr", "Cr", "Cr", "Cr", "Cr", "Cr", "Cr", "Cr", "Cr", "Cr", "Cr", "Cr", "Cr", "Cr", "Cr", "Cr", "Cr", "Cr", "Cr", "Cr", "Cr"], "cartesian_positions_angstrom": [[-2.818, -3.307, -16.334], [-3.318, -0.548, -16.316], [-5.054, -2.36, -16.251], [-1.094, -1.478, -16.226], [-0.632, -4.156, -16.198], [-3.973, -7.685, -16.193], [-0.03, -6.796, -16.162], [-4.565, -5.043, -16.158], [-2.293, -5.919, -16.12], [-3.1, -1.967, -14.509], [-1.295, -0.246, -14.242], [-4.869, -3.609, -14.249], [-1.949, -7.302, -14.183], [-0.89, -2.842, -14.174], [-5.258, -1.014, -14.145], [-2.665, -4.533, -14.133], [-4.24, -6.374, -14.012], [-0.302, -5.483, -13.994], [-2.859, -1.341, -12.392], [-4.405, -4.729, -12.299], [-0.25, -7.125, -12.233], [-1.402, -4.235, -12.23], [-0.366, -1.646, -12.204], [-3.119, -7.573, -12.177], [-4.579, -4.473, -10.434], [-3.075, -1.769, -10.394], [-1.513, -4.427, -10.386], [-0.016, -7.084, -10.363], [-3.109, -7.134, -10.353], [-0.008, -1.766, -10.35], [-3.063, -3.521, -9.791], [0.033, -3.552, -9.775], [-1.56, -6.216, -9.761], [-4.626, -6.228, -9.746], [-1.569, -0.889, -9.742], [-4.598, -0.92, -9.736], [-3.074, -3.556, -7.892], [0.015, -3.559, -7.889], [-1.55, -6.214, -7.88], [-4.621, -6.218, -7.869], [-1.541, -0.882, -7.858], [-4.618, -0.894, -7.854], [-1.534, -2.666, -7.246], [-0.006, -5.33, -7.237], [-3.082, -5.324, -7.237], [-4.607, -2.668, -7.233], [-1.543, -7.994, -7.228], [-4.617, -7.997, -7.227], [-3.08, -5.328, -5.347], [-4.614, -2.667, -5.344], [-0.003, -5.33, -5.348], [-1.537, -2.667, -5.352], [-3.079, 0.003, -5.34], [-0.001, 0.001, -5.34], [-4.617, -6.217, -4.718], [-0.0, -3.554, -4.719], [-1.541, -6.216, -4.717], [-3.076, -3.553, -4.718], [-4.616, -0.888, -4.718], [-1.539, -0.889, -4.72], [-4.615, -6.217, -2.831], [0.0, -3.553, -2.831], [-1.538, -6.217, -2.831], [-3.077, -3.553, -2.831], [-4.615, -0.888, -2.831], [-1.538, -0.888, -2.831], [0.0, -7.105, -2.204], [-1.538, -4.441, -2.204], [-3.077, -7.105, -2.204], [-4.615, -4.441, -2.204], [0.0, -1.776, -2.204], [-3.077, -1.776, -2.204], [0.0, -7.105, -0.317], [-1.538, -4.441, -0.317], [-3.077, -7.105, -0.317], [-4.615, -4.441, -0.317], [0.0, -1.776, -0.317], [-3.077, -1.776, -0.317], [-3.077, -5.329, 0.314], [-4.615, -2.664, 0.314], [0.0, -5.329, 0.314], [-1.538, -2.664, 0.314], [-3.077, 0.0, 0.314], [0.0, 0.0, 0.314], [-3.077, -5.329, 2.206], [-4.615, -2.664, 2.206], [0.0, -5.329, 2.206], [-1.538, -2.664, 2.206], [-3.077, 0.0, 2.206], [0.0, 0.0, 2.206], [0.0, -7.105, 2.831], [-1.538, -4.441, 2.831], [-3.077, -7.105, 2.831], [-4.615, -4.441, 2.831], [0.0, -1.776, 2.831], [-3.077, -1.776, 2.831], [-0.001, -7.106, 4.723], [-1.537, -4.442, 4.718], [-3.078, -7.103, 4.717], [-4.614, -4.437, 4.722], [-0.001, -1.776, 4.721], [-3.074, -1.775, 4.719], [-4.616, -6.214, 5.347], [-0.002, -3.552, 5.349], [-1.542, -6.218, 5.35], [-3.071, -3.551, 5.347], [-4.614, -0.886, 5.344], [-1.539, -0.89, 5.353], [-4.614, -0.883, 7.229], [-4.618, -6.211, 7.233], [-3.066, -3.548, 7.237], [-1.549, -6.218, 7.24], [0.001, -3.556, 7.239], [-1.537, -0.892, 7.249], [-4.61, -2.661, 7.848], [-4.611, -7.986, 7.862], [-3.079, 0.0, 7.871], [-0.008, -5.339, 7.866], [-3.087, -5.319, 7.875], [-1.528, -2.669, 7.879], [-4.613, -2.657, 9.721], [-4.606, -7.983, 9.742], [-0.019, -5.353, 9.753], [-3.108, -5.301, 9.773], [-3.074, 0.0, 9.78], [-1.527, -2.676, 9.82], [-1.501, -0.888, 10.395], [0.04, -3.591, 10.393], [-1.588, -6.204, 10.403], [-4.616, -0.894, 10.41], [-3.108, -3.514, 10.431], [-4.63, -6.212, 10.476], [-1.24, -2.812, 12.424], [-2.969, -4.789, 12.588], [-0.65, -5.642, 12.672], [-2.479, -7.372, 12.726], [-5.155, -3.794, 12.713], [-3.526, -2.032, 12.717], [-5.633, -1.116, 12.731], [-1.729, -0.224, 12.795], [-4.599, -6.46, 12.872], [-1.0, -4.262, 14.625], [-3.155, -3.36, 14.626], [-5.471, -2.492, 14.651], [-4.867, -5.131, 14.694], [-2.635, -6.025, 14.72], [-3.68, -0.7, 14.714], [-1.495, -1.622, 14.729], [-4.404, -7.833, 14.761], [-0.458, -6.9, 14.782], [-1.741, -0.268, 16.747], [-5.666, -1.155, 16.716], [-3.467, -2.046, 16.714], [-1.235, -2.934, 16.712], [-5.159, -3.812, 16.697], [-2.925, -4.697, 16.712], [-0.699, -5.587, 16.725], [-4.624, -6.47, 16.739], [-2.426, -7.368, 16.739], [-1.486, -1.599, 18.73], [-5.424, -2.489, 18.738], [-3.202, -3.377, 18.74], [-0.971, -4.262, 18.747], [-4.895, -5.146, 18.744], [-2.667, -6.031, 18.753], [-0.445, -6.921, 18.754], [-4.383, -7.812, 18.752], [-3.706, -0.709, 18.743], [-1.252, -2.941, 20.758], [-5.173, -3.83, 20.776], [-2.938, -4.705, 20.791], [-0.704, -5.59, 20.792], [-4.627, -6.468, 20.781], [-2.398, -7.359, 20.765], [-1.748, -0.267, 20.765], [-5.67, -1.153, 20.74], [-3.445, -2.042, 20.748]]}, "structure_relaxed_in_r2scan": {"lattice_angstrom": [[-6.153, 0.0, 0.0], [1.538, -7.993, 0.0], [-2.556, 0.839, 39.007]], "species": ["Cr", "Cr", "Cr", "Cr", "Cr", "Cr", "Cr", "Cr", "Cr", "Si", "Cr", "Cr", "Cr", "Cr", "Cr", "Cr", "Cr", "Cr", "Cr", "Si", "Si", "Si", "Si", "Si", "C", "C", "C", "C", "C", "C", "Si", "Si", "Si", "Si", "Si", "Si", "C", "C", "C", "C", "C", "C", "Si", "Si", "Si", "Si", "Si", "Si", "C", "C", "C", "C", "C", "C", "Si", "Si", "Si", "Si", "Si", "Si", "C", "C", "C", "C", "C", "C", "Si", "Si", "Si", "Si", "Si", "Si", "C", "C", "C", "C", "C", "C", "Si", "Si", "Si", "Si", "Si", "Si", "C", "C", "C", "C", "C", "C", "Si", "Si", "Si", "Si", "Si", "Si", "C", "C", "C", "C", "C", "C", "Si", "Si", "Si", "Si", "Si", "Si", "C", "C", "C", "C", "C", "C", "Si", "Si", "Si", "Si", "Si", "Si", "C", "C", "C", "C", "C", "C", "Si", "Si", "Si", "Si", "Si", "Si", "Cr", "Cr", "Cr", "Cr", "Cr", "Cr", "Cr", "Si", "Cr", "Cr", "Cr", "Cr", "Cr", "Cr", "Cr", "Cr", "Cr", "Cr", "Cr", "Cr", "Cr", "Cr", "Cr", "Cr", "Cr", "Cr", "Cr", "Cr", "Cr", "Cr", "Cr", "Cr", "Cr", "Cr", "Cr", "Cr", "Cr", "Cr", "Cr", "Cr", "Cr", "Cr", "Cr", "Cr", "Cr"], "cartesian_positions_angstrom": [[-2.872, -3.352, -16.297], [-3.362, -0.61, -16.257], [-5.08, -2.4, -16.191], [-1.169, -1.542, -16.167], [-0.675, -4.212, -16.181], [-4.053, -7.733, -16.154], [-0.093, -6.852, -16.155], [-4.614, -5.09, -16.156], [-2.357, -5.972, -16.144], [-3.162, -2.088, -14.406], [-1.365, -0.275, -14.143], [-4.948, -3.678, -14.218], [-1.998, -7.349, -14.163], [-0.945, -2.879, -14.142], [-5.249, -1.028, -14.14], [-2.711, -4.605, -14.11], [-4.306, -6.404, -14.045], [-0.393, -5.542, -14.064], [-2.846, -1.191, -12.411], [-4.416, -4.784, -12.284], [-0.186, -6.993, -12.219], [-1.367, -4.339, -12.252], [-0.323, -1.716, -12.209], [-3.278, -7.467, -12.207], [-4.578, -4.476, -10.425], [-3.066, -1.754, -10.403], [-1.508, -4.436, -10.394], [-0.013, -7.082, -10.348], [-3.116, -7.136, -10.358], [-0.012, -1.781, -10.353], [-3.055, -3.514, -9.815], [0.029, -3.561, -9.772], [-1.562, -6.217, -9.762], [-4.624, -6.222, -9.726], [-1.566, -0.893, -9.748], [-4.597, -0.922, -9.752], [-3.07, -3.553, -7.9], [0.016, -3.558, -7.883], [-1.554, -6.216, -7.878], [-4.618, -6.22, -7.855], [-1.533, -0.878, -7.858], [-4.616, -0.894, -7.863], [-1.534, -2.662, -7.25], [-0.007, -5.33, -7.241], [-3.082, -5.32, -7.24], [-4.604, -2.666, -7.24], [-1.541, -7.996, -7.234], [-4.611, -7.998, -7.226], [-3.076, -5.324, -5.347], [-4.612, -2.663, -5.346], [-0.005, -5.329, -5.35], [-1.535, -2.668, -5.35], [-3.075, 0.006, -5.344], [0.0, 0.004, -5.336], [-4.616, -6.213, -4.718], [0.003, -3.555, -4.719], [-1.541, -6.216, -4.716], [-3.076, -3.552, -4.718], [-4.612, -0.885, -4.718], [-1.538, -0.889, -4.72], [-4.615, -6.217, -2.831], [0.0, -3.553, -2.831], [-1.538, -6.217, -2.831], [-3.077, -3.553, -2.831], [-4.615, -0.888, -2.831], [-1.538, -0.888, -2.831], [0.0, -7.105, -2.204], [-1.538, -4.441, -2.204], [-3.077, -7.105, -2.204], [-4.615, -4.441, -2.204], [0.0, -1.776, -2.204], [-3.077, -1.776, -2.204], [0.0, -7.105, -0.317], [-1.538, -4.441, -0.317], [-3.077, -7.105, -0.317], [-4.615, -4.441, -0.317], [0.0, -1.776, -0.317], [-3.077, -1.776, -0.317], [-3.077, -5.329, 0.314], [-4.615, -2.664, 0.314], [0.0, -5.329, 0.314], [-1.538, -2.664, 0.314], [-3.077, 0.0, 0.314], [0.0, 0.0, 0.314], [-3.077, -5.329, 2.206], [-4.615, -2.664, 2.206], [0.0, -5.329, 2.206], [-1.538, -2.664, 2.206], [-3.077, 0.0, 2.206], [0.0, 0.0, 2.206], [0.0, -7.105, 2.831], [-1.538, -4.441, 2.831], [-3.077, -7.105, 2.831], [-4.615, -4.441, 2.831], [0.0, -1.776, 2.831], [-3.077, -1.776, 2.831], [-0.001, -7.106, 4.722], [-1.538, -4.441, 4.717], [-3.079, -7.104, 4.718], [-4.611, -4.442, 4.719], [-0.001, -1.777, 4.721], [-3.075, -1.775, 4.717], [-4.617, -6.216, 5.353], [0.002, -3.556, 5.347], [-1.541, -6.216, 5.351], [-3.073, -3.55, 5.347], [-4.614, -0.886, 5.347], [-1.539, -0.888, 5.355], [-4.613, -0.884, 7.23], [-4.619, -6.214, 7.239], [-3.068, -3.545, 7.232], [-1.549, -6.217, 7.24], [0.005, -3.557, 7.238], [-1.54, -0.888, 7.25], [-4.606, -2.659, 7.859], [-4.609, -7.989, 7.874], [-3.084, 0.004, 7.884], [-0.01, -5.337, 7.879], [-3.086, -5.314, 7.872], [-1.527, -2.668, 7.874], [-4.601, -2.653, 9.737], [-4.601, -7.981, 9.758], [-0.008, -5.336, 9.771], [-3.098, -5.297, 9.761], [-3.077, 0.002, 9.792], [-1.515, -2.658, 9.794], [-1.501, -0.882, 10.39], [0.038, -3.57, 10.418], [-1.585, -6.193, 10.422], [-4.619, -0.894, 10.457], [-3.079, -3.511, 10.429], [-4.614, -6.203, 10.47], [-1.251, -2.846, 12.514], [-3.017, -4.742, 12.616], [-0.696, -5.648, 12.677], [-2.416, -7.336, 12.783], [-5.185, -3.758, 12.761], [-3.508, -1.993, 12.74], [-5.642, -1.122, 12.791], [-1.722, -0.228, 12.782], [-4.622, -6.455, 12.878], [-0.996, -4.241, 14.65], [-3.179, -3.37, 14.664], [-5.436, -2.483, 14.69], [-4.893, -5.13, 14.728], [-2.672, -6.026, 14.715], [-3.676, -0.694, 14.719], [-1.486, -1.614, 14.738], [-4.422, -7.826, 14.777], [-0.45, -6.889, 14.791], [-1.752, -0.262, 16.779], [-5.66, -1.15, 16.747], [-3.454, -2.046, 16.735], [-1.23, -2.926, 16.733], [-5.164, -3.814, 16.723], [-2.933, -4.696, 16.73], [-0.718, -5.581, 16.732], [-4.639, -6.47, 16.763], [-2.426, -7.364, 16.762], [-1.485, -1.59, 18.763], [-5.416, -2.48, 18.763], [-3.204, -3.37, 18.766], [-0.971, -4.254, 18.778], [-4.907, -5.141, 18.763], [-2.674, -6.031, 18.776], [-0.459, -6.915, 18.787], [-4.396, -7.805, 18.781], [-3.709, -0.702, 18.777], [-1.252, -2.933, 20.789], [-5.172, -3.82, 20.808], [-2.945, -4.699, 20.819], [-0.713, -5.584, 20.816], [-4.644, -6.465, 20.815], [-2.418, -7.352, 20.799], [-1.756, -0.257, 20.805], [-5.675, -1.144, 20.778], [-3.437, -2.032, 20.789]]}}, {"contact_face": "(110)", "contact_strains_percent": [1.0, -4.4], "area_angstrom2": 65.6, "formula": "C72Cr83Si81", "electron_barrier_eV": 1.47, "hole_barrier_eV": 1.44, "interface_energy_J_per_m2": 2.34, "rough_electron_barrier_at_the_opposite_face_eV": 0.51, "k_mesh": [4, 4, 1], "largest_force_eV_per_angstrom": 0.091, "relaxation_settled": true, "thickest_mixed_layer_angstrom": 0.3, "contact_atoms": 83, "contact_atoms_over_3.6_angstrom_from_the_semiconductors": 56, "structure_from_the_learned_potential": {"lattice_angstrom": [[-6.153, 0.0, 0.0], [3.077, -10.658, 0.0], [2.963, -5.005, 38.939]], "species": ["Cr", "Cr", "Cr", "Cr", "Cr", "Cr", "Cr", "Cr", "Cr", "Cr", "Cr", "Cr", "Cr", "Cr", "Cr", "Cr", "Cr", "Cr", "Cr", "Cr", "Cr", "Cr", "Cr", "Cr", "Si", "Si", "Si", "Si", "Si", "Si", "Si", "Si", "C", "C", "C", "C", "C", "C", "C", "C", "Si", "Si", "Si", "Si", "Si", "Si", "Si", "Si", "C", "C", "C", "C", "C", "C", "C", "C", "Si", "Si", "Si", "Si", "Si", "Si", "Si", "Si", "C", "C", "C", "C", "C", "C", "C", "C", "Si", "Si", "Si", "Si", "Si", "Si", "Si", "Si", "C", "C", "C", "C", "C", "C", "C", "C", "Si", "Si", "Si", "Si", "Si", "Si", "Si", "Si", "C", "C", "C", "C", "C", "C", "C", "C", "Si", "Si", "Si", "Si", "Si", "Si", "Si", "Si", "C", "C", "C", "C", "C", "C", "C", "C", "Si", "Si", "Si", "Si", "Si", "Si", "Si", "Si", "C", "C", "C", "C", "C", "C", "C", "C", "Si", "Si", "Si", "Si", "Si", "Si", "Si", "Si", "C", "C", "C", "C", "C", "C", "C", "C", "Si", "Si", "Si", "Si", "Si", "Si", "Si", "Si", "C", "C", "C", "C", "C", "C", "C", "C", "Si", "Si", "Si", "Si", "Si", "Si", "Si", "Si", "Cr", "Cr", "Cr", "Cr", "Cr", "Cr", "Cr", "Cr", "Cr", "Si", "Cr", "Cr", "Cr", "Cr", "Cr", "Cr", "Cr", "Cr", "Cr", "Cr", "Cr", "Cr", "Cr", "Cr", "Cr", "Cr", "Cr", "Cr", "Cr", "Cr", "Cr", "Cr", "Cr", "Cr", "Cr", "Cr", "Cr", "Cr", "Cr", "Cr", "Cr", "Cr", "Cr", "Cr", "Cr", "Cr", "Cr", "Cr", "Cr", "Cr", "Cr", "Cr", "Cr", "Cr", "Cr", "Cr", "Cr", "Cr", "Cr", "Cr"], "cartesian_positions_angstrom": [[-1.128, -0.904, -16.253], [-0.38, -10.628, -16.248], [-5.035, -1.778, -16.194], [-2.623, -9.752, -16.179], [-2.728, -2.656, -16.171], [1.221, -8.875, -16.149], [-3.408, -7.094, -16.103], [-4.25, -4.435, -16.112], [-1.899, -5.314, -16.078], [0.4, -6.216, -16.068], [-0.376, -3.567, -16.1], [-1.124, -7.966, -16.078], [-3.098, -1.226, -14.323], [1.587, -10.307, -14.312], [-5.368, -0.438, -14.236], [-2.388, -3.92, -14.121], [0.894, -7.605, -14.092], [-3.821, -5.762, -14.066], [-0.861, -2.234, -14.114], [-0.644, -9.298, -14.082], [-4.67, -3.012, -14.006], [-1.557, -6.622, -13.983], [-2.994, -8.524, -13.994], [0.043, -4.914, -13.977], [-2.841, -2.271, -12.334], [1.335, -9.262, -12.323], [0.32, -1.638, -12.25], [-1.855, -9.912, -12.232], [-4.483, -4.453, -12.211], [-3.195, -7.08, -12.205], [-1.492, -4.708, -12.208], [-0.072, -6.857, -12.195], [1.488, -9.716, -10.457], [-3.021, -1.832, -10.461], [0.053, -1.782, -10.406], [-1.588, -9.778, -10.377], [-4.581, -4.45, -10.351], [-1.522, -4.479, -10.354], [-0.032, -7.071, -10.344], [-3.109, -7.102, -10.339], [-1.52, -0.874, -9.85], [-4.568, -0.909, -9.775], [-0.045, -8.871, -9.765], [0.021, -3.557, -9.761], [-3.12, -8.883, -9.74], [-3.046, -3.567, -9.722], [1.522, -6.212, -9.697], [-1.566, -6.225, -9.686], [-1.529, -0.88, -7.94], [-4.59, -0.899, -7.897], [-0.017, -8.88, -7.886], [0.006, -3.551, -7.883], [-3.094, -8.886, -7.871], [-3.066, -3.556, -7.861], [1.528, -6.215, -7.841], [-1.552, -6.22, -7.833], [-6.146, -0.01, -7.256], [0.013, -10.66, -7.252], [-1.529, -2.652, -7.247], [-4.607, -2.665, -7.232], [1.523, -7.999, -7.222], [-1.552, -8.003, -7.219], [-0.009, -5.323, -7.212], [-3.084, -5.327, -7.202], [-1.543, -7.998, -5.341], [-3.081, -5.327, -5.33], [-4.614, -2.664, -5.349], [1.532, -7.996, -5.342], [-0.005, -5.326, -5.336], [-1.536, -2.658, -5.357], [-3.071, -0.002, -5.361], [0.003, -0.005, -5.364], [-3.081, -8.887, -4.716], [1.534, -6.218, -4.709], [0.0, -3.548, -4.714], [-0.002, -8.886, -4.714], [-1.541, -6.219, -4.709], [-3.074, -3.548, -4.714], [-4.612, -0.888, -4.72], [-1.535, -0.886, -4.719], [-3.077, -8.882, -2.831], [1.538, -6.217, -2.831], [0.0, -3.553, -2.831], [0.0, -8.882, -2.831], [-1.538, -6.217, -2.831], [-3.077, -3.553, -2.831], [-4.615, -0.888, -2.831], [-1.538, -0.888, -2.831], [1.538, -9.77, -2.204], [0.0, -7.105, -2.204], [-1.538, -4.441, -2.204], [-1.538, -9.77, -2.204], [-3.077, -7.105, -2.204], [-4.615, -4.441, -2.204], [0.0, -1.776, -2.204], [-3.077, -1.776, -2.204], [1.538, -9.77, -0.317], [0.0, -7.105, -0.317], [-1.538, -4.441, -0.317], [-1.538, -9.77, -0.317], [-3.077, -7.105, -0.317], [-4.615, -4.441, -0.317], [0.0, -1.776, -0.317], [-3.077, -1.776, -0.317], [-1.538, -7.993, 0.314], [-3.077, -5.329, 0.314], [-4.615, -2.664, 0.314], [1.538, -7.993, 0.314], [0.0, -5.329, 0.314], [-1.538, -2.664, 0.314], [-3.077, 0.0, 0.314], [0.0, 0.0, 0.314], [-1.538, -7.993, 2.206], [-3.077, -5.329, 2.206], [-4.615, -2.664, 2.206], [1.538, -7.993, 2.206], [0.0, -5.329, 2.206], [-1.538, -2.664, 2.206], [-3.077, 0.0, 2.206], [0.0, 0.0, 2.206], [1.538, -9.77, 2.831], [0.0, -7.105, 2.831], [-1.538, -4.441, 2.831], [-1.538, -9.77, 2.831], [-3.077, -7.105, 2.831], [-4.615, -4.441, 2.831], [0.0, -1.776, 2.831], [-3.077, -1.776, 2.831], [1.537, -9.766, 4.724], [0.004, -7.105, 4.725], [-1.537, -4.444, 4.717], [-1.539, -9.767, 4.722], [-3.073, -7.106, 4.719], [-4.613, -4.442, 4.716], [-0.004, -1.774, 4.716], [-3.08, -1.776, 4.718], [-3.077, -8.878, 5.352], [1.546, -6.215, 5.349], [0.001, -3.552, 5.34], [-0.002, -8.88, 5.354], [-1.536, -6.219, 5.351], [-3.075, -3.555, 5.346], [-4.62, -0.887, 5.347], [-1.544, -0.887, 5.347], [0.004, -3.553, 7.217], [-3.07, -3.557, 7.23], [-1.551, -0.886, 7.232], [-4.628, -0.885, 7.234], [1.555, -6.212, 7.238], [-1.531, -6.222, 7.247], [-3.081, -8.872, 7.248], [-0.006, -8.882, 7.257], [-4.612, -2.668, 7.854], [0.015, -5.323, 7.852], [-1.532, -2.666, 7.863], [-0.02, 0.003, 7.866], [1.533, -7.981, 7.871], [-1.543, -7.993, 7.88], [-3.09, -0.013, 7.877], [-3.06, -5.322, 7.882], [-4.602, -2.671, 9.728], [-1.521, -2.669, 9.734], [0.029, -5.325, 9.728], [3.028, -10.644, 9.75], [1.514, -7.974, 9.778], [-3.105, -0.026, 9.782], [-3.043, -5.322, 9.799], [-1.548, -7.997, 9.821], [-0.012, -8.914, 10.384], [-4.69, -0.913, 10.391], [-3.119, -8.867, 10.391], [0.031, -3.551, 10.407], [-1.476, -6.204, 10.414], [-3.048, -3.537, 10.445], [1.543, -6.174, 10.438], [-1.555, -0.923, 10.471], [-1.636, -8.086, 12.348], [-3.159, -9.982, 12.629], [-2.442, -5.396, 12.575], [-3.937, -0.183, 12.65], [-3.885, -7.226, 12.647], [-0.053, -6.336, 12.673], [-5.484, -1.876, 12.738], [-4.73, -4.488, 12.72], [-0.881, -3.63, 12.753], [0.689, -9.029, 12.773], [-3.136, -2.748, 12.818], [-1.654, -0.968, 12.878], [-1.234, -9.415, 14.622], [-3.522, -8.551, 14.593], [-2.023, -6.774, 14.623], [-0.52, -4.993, 14.642], [0.241, -7.615, 14.636], [-4.305, -5.881, 14.646], [-5.826, -0.55, 14.729], [-5.095, -3.224, 14.732], [-2.797, -4.113, 14.725], [-1.225, -2.338, 14.774], [-3.574, -1.423, 14.784], [1.072, -10.327, 14.773], [-5.476, -1.882, 16.763], [-3.17, -2.774, 16.752], [-0.863, -3.664, 16.733], [-4.724, -4.557, 16.704], [-2.406, -5.445, 16.689], [-0.104, -6.331, 16.669], [-3.943, -7.22, 16.668], [-1.645, -8.107, 16.68], [0.677, -8.984, 16.701], [-3.147, -9.87, 16.72], [-3.941, -0.104, 16.749], [-1.62, -0.99, 16.754], [-5.089, -3.217, 18.754], [-2.786, -4.107, 18.735], [-0.481, -4.998, 18.72], [-4.333, -5.889, 18.705], [-2.025, -6.777, 18.706], [0.282, -7.665, 18.712], [-3.561, -8.55, 18.732], [-1.249, -9.434, 18.751], [1.06, -10.32, 18.765], [-5.859, -0.551, 18.778], [-3.548, -1.439, 18.779], [-1.241, -2.328, 18.773], [-4.7, -4.546, 20.736], [-2.406, -5.442, 20.716], [-0.11, -6.337, 20.723], [-3.959, -7.225, 20.738], [-1.653, -8.115, 20.758], [0.668, -8.999, 20.786], [-3.182, -9.88, 20.8], [-3.94, -0.11, 20.819], [-1.621, -0.996, 20.814], [-5.472, -1.879, 20.808], [-3.154, -2.766, 20.785], [-0.849, -3.657, 20.76]]}, "structure_relaxed_in_r2scan": {"lattice_angstrom": [[-6.153, 0.0, 0.0], [3.077, -10.658, 0.0], [2.945, -4.957, 39.021]], "species": ["Cr", "Cr", "Cr", "Cr", "Cr", "Cr", "Cr", "Cr", "Cr", "Cr", "Cr", "Cr", "Cr", "Cr", "Cr", "Cr", "Cr", "Cr", "Cr", "Cr", "Cr", "Cr", "Cr", "Cr", "Si", "Si", "Si", "Si", "Si", "Si", "Si", "Si", "C", "C", "C", "C", "C", "C", "C", "C", "Si", "Si", "Si", "Si", "Si", "Si", "Si", "Si", "C", "C", "C", "C", "C", "C", "C", "C", "Si", "Si", "Si", "Si", "Si", "Si", "Si", "Si", "C", "C", "C", "C", "C", "C", "C", "C", "Si", "Si", "Si", "Si", "Si", "Si", "Si", "Si", "C", "C", "C", "C", "C", "C", "C", "C", "Si", "Si", "Si", "Si", "Si", "Si", "Si", "Si", "C", "C", "C", "C", "C", "C", "C", "C", "Si", "Si", "Si", "Si", "Si", "Si", "Si", "Si", "C", "C", "C", "C", "C", "C", "C", "C", "Si", "Si", "Si", "Si", "Si", "Si", "Si", "Si", "C", "C", "C", "C", "C", "C", "C", "C", "Si", "Si", "Si", "Si", "Si", "Si", "Si", "Si", "C", "C", "C", "C", "C", "C", "C", "C", "Si", "Si", "Si", "Si", "Si", "Si", "Si", "Si", "C", "C", "C", "C", "C", "C", "C", "C", "Si", "Si", "Si", "Si", "Si", "Si", "Si", "Si", "Cr", "Cr", "Cr", "Cr", "Cr", "Cr", "Cr", "Cr", "Cr", "Si", "Cr", "Cr", "Cr", "Cr", "Cr", "Cr", "Cr", "Cr", "Cr", "Cr", "Cr", "Cr", "Cr", "Cr", "Cr", "Cr", "Cr", "Cr", "Cr", "Cr", "Cr", "Cr", "Cr", "Cr", "Cr", "Cr", "Cr", "Cr", "Cr", "Cr", "Cr", "Cr", "Cr", "Cr", "Cr", "Cr", "Cr", "Cr", "Cr", "Cr", "Cr", "Cr", "Cr", "Cr", "Cr", "Cr", "Cr", "Cr", "Cr", "Cr"], "cartesian_positions_angstrom": [[-1.142, -0.905, -16.24], [-0.382, -10.627, -16.239], [-5.038, -1.778, -16.183], [-2.638, -9.754, -16.177], [-2.725, -2.657, -16.18], [1.201, -8.873, -16.166], [-3.432, -7.1, -16.11], [-4.246, -4.428, -16.119], [-1.928, -5.313, -16.097], [0.407, -6.211, -16.094], [-0.412, -3.562, -16.121], [-1.114, -7.965, -16.11], [-3.104, -1.236, -14.318], [1.579, -10.296, -14.316], [-5.373, -0.439, -14.227], [-2.401, -3.929, -14.09], [0.879, -7.596, -14.083], [-3.835, -5.767, -14.054], [-0.88, -2.227, -14.118], [-0.648, -9.299, -14.101], [-4.685, -3.035, -14.056], [-1.547, -6.632, -14.029], [-2.994, -8.506, -14.034], [0.02, -4.895, -14.03], [-2.858, -2.254, -12.333], [1.316, -9.279, -12.33], [0.37, -1.7, -12.277], [-1.883, -9.864, -12.256], [-4.522, -4.474, -12.223], [-3.153, -7.06, -12.213], [-1.448, -4.678, -12.209], [-0.1, -6.884, -12.204], [1.479, -9.714, -10.457], [-3.024, -1.836, -10.458], [0.058, -1.789, -10.419], [-1.6, -9.778, -10.388], [-4.58, -4.451, -10.35], [-1.514, -4.476, -10.348], [-0.031, -7.072, -10.344], [-3.103, -7.098, -10.337], [-1.517, -0.877, -9.87], [-4.573, -0.908, -9.788], [-0.053, -8.87, -9.778], [0.028, -3.557, -9.763], [-3.126, -8.879, -9.751], [-3.046, -3.568, -9.732], [1.526, -6.211, -9.712], [-1.56, -6.221, -9.696], [-1.525, -0.878, -7.943], [-4.589, -0.896, -7.897], [-0.02, -8.879, -7.887], [0.009, -3.548, -7.877], [-3.096, -8.883, -7.871], [-3.063, -3.555, -7.859], [1.528, -6.215, -7.843], [-1.55, -6.22, -7.834], [-6.145, -0.006, -7.263], [0.014, -10.658, -7.26], [-1.527, -2.648, -7.253], [-4.604, -2.662, -7.238], [1.521, -7.996, -7.23], [-1.553, -8.0, -7.227], [-0.007, -5.322, -7.219], [-3.083, -5.326, -7.212], [-1.542, -7.994, -5.342], [-3.08, -5.325, -5.334], [-4.612, -2.662, -5.35], [1.532, -7.992, -5.344], [-0.004, -5.323, -5.338], [-1.535, -2.656, -5.357], [-3.069, 0.002, -5.362], [0.004, -0.002, -5.363], [-3.08, -8.884, -4.717], [1.535, -6.215, -4.71], [0.001, -3.547, -4.714], [-0.002, -8.884, -4.715], [-1.541, -6.216, -4.71], [-3.074, -3.548, -4.715], [-4.61, -0.887, -4.721], [-1.534, -0.886, -4.72], [-3.077, -8.882, -2.831], [1.538, -6.217, -2.831], [0.0, -3.553, -2.831], [0.0, -8.882, -2.831], [-1.538, -6.217, -2.831], [-3.077, -3.553, -2.831], [-4.615, -0.888, -2.831], [-1.538, -0.888, -2.831], [1.538, -9.77, -2.204], [0.0, -7.105, -2.204], [-1.538, -4.441, -2.204], [-1.538, -9.77, -2.204], [-3.077, -7.105, -2.204], [-4.615, -4.441, -2.204], [0.0, -1.776, -2.204], [-3.077, -1.776, -2.204], [1.538, -9.77, -0.317], [0.0, -7.105, -0.317], [-1.538, -4.441, -0.317], [-1.538, -9.77, -0.317], [-3.077, -7.105, -0.317], [-4.615, -4.441, -0.317], [0.0, -1.776, -0.317], [-3.077, -1.776, -0.317], [-1.538, -7.993, 0.314], [-3.077, -5.329, 0.314], [-4.615, -2.664, 0.314], [1.538, -7.993, 0.314], [0.0, -5.329, 0.314], [-1.538, -2.664, 0.314], [-3.077, 0.0, 0.314], [0.0, 0.0, 0.314], [-1.538, -7.993, 2.206], [-3.077, -5.329, 2.206], [-4.615, -2.664, 2.206], [1.538, -7.993, 2.206], [0.0, -5.329, 2.206], [-1.538, -2.664, 2.206], [-3.077, 0.0, 2.206], [0.0, 0.0, 2.206], [1.538, -9.77, 2.831], [0.0, -7.105, 2.831], [-1.538, -4.441, 2.831], [-1.538, -9.77, 2.831], [-3.077, -7.105, 2.831], [-4.615, -4.441, 2.831], [0.0, -1.776, 2.831], [-3.077, -1.776, 2.831], [1.539, -9.772, 4.719], [0.004, -7.106, 4.72], [-1.537, -4.444, 4.714], [-1.538, -9.77, 4.717], [-3.073, -7.106, 4.716], [-4.611, -4.443, 4.712], [-0.0, -1.777, 4.714], [-3.077, -1.78, 4.714], [-3.075, -8.88, 5.352], [1.546, -6.216, 5.352], [0.003, -3.556, 5.346], [0.001, -8.882, 5.354], [-1.535, -6.218, 5.354], [-3.074, -3.556, 5.351], [-4.615, -0.889, 5.35], [-1.54, -0.892, 5.354], [0.006, -3.56, 7.223], [-3.071, -3.559, 7.233], [-1.543, -0.889, 7.237], [-4.62, -0.884, 7.23], [1.555, -6.219, 7.239], [-1.53, -6.221, 7.246], [-3.077, -8.875, 7.24], [-0.0, -8.881, 7.248], [-4.613, -2.664, 7.858], [0.018, -5.332, 7.869], [-1.53, -2.672, 7.868], [-0.008, 0.004, 7.874], [1.541, -7.988, 7.882], [-1.539, -7.992, 7.88], [-3.084, -0.008, 7.882], [-3.062, -5.325, 7.888], [-4.608, -2.658, 9.735], [-1.524, -2.67, 9.743], [0.027, -5.318, 9.756], [3.058, -10.649, 9.753], [1.524, -7.984, 9.784], [-3.087, -0.01, 9.78], [-3.06, -5.317, 9.8], [-1.541, -7.975, 9.8], [-0.018, -8.904, 10.382], [-4.654, -0.897, 10.434], [-3.091, -8.872, 10.424], [0.025, -3.534, 10.429], [-1.501, -6.192, 10.448], [-3.063, -3.524, 10.453], [1.546, -6.196, 10.458], [-1.538, -0.911, 10.47], [-1.699, -8.081, 12.528], [-3.223, -9.856, 12.726], [-2.433, -5.369, 12.666], [-4.002, -0.147, 12.747], [-3.945, -7.166, 12.732], [-0.116, -6.246, 12.713], [-5.493, -1.84, 12.758], [-4.724, -4.424, 12.755], [-0.892, -3.572, 12.781], [0.632, -8.973, 12.795], [-3.137, -2.71, 12.798], [-1.682, -0.934, 12.878], [-1.264, -9.355, 14.676], [-3.603, -8.517, 14.683], [-2.06, -6.714, 14.684], [-0.528, -4.946, 14.701], [0.234, -7.572, 14.71], [-4.335, -5.835, 14.711], [-5.881, -0.526, 14.773], [-5.112, -3.182, 14.751], [-2.819, -4.058, 14.757], [-1.266, -2.29, 14.803], [-3.603, -1.371, 14.803], [1.018, -10.277, 14.824], [-5.504, -1.834, 16.81], [-3.201, -2.728, 16.797], [-0.888, -3.618, 16.776], [-4.742, -4.51, 16.764], [-2.43, -5.397, 16.758], [-0.129, -6.284, 16.735], [-3.978, -7.168, 16.74], [-1.678, -8.06, 16.736], [0.638, -8.935, 16.781], [-3.182, -9.824, 16.776], [-3.976, -0.057, 16.798], [-1.66, -0.94, 16.806], [-5.116, -3.167, 18.809], [-2.811, -4.059, 18.794], [-0.503, -4.952, 18.788], [-4.366, -5.84, 18.771], [-2.05, -6.729, 18.772], [0.251, -7.619, 18.78], [-3.586, -8.503, 18.8], [-1.288, -9.388, 18.822], [1.035, -10.276, 18.824], [-5.891, -0.501, 18.828], [-3.572, -1.391, 18.836], [-1.272, -2.283, 18.826], [-4.722, -4.5, 20.812], [-2.433, -5.394, 20.796], [-0.142, -6.289, 20.804], [-3.982, -7.182, 20.814], [-1.679, -8.068, 20.837], [0.634, -8.957, 20.854], [-3.21, -9.838, 20.876], [-3.968, -0.062, 20.874], [-1.651, -0.948, 20.881], [-5.494, -1.83, 20.864], [-3.185, -2.719, 20.854], [-0.88, -3.607, 20.828]]}}], "notes_on_the_results": {"notes": ["in 1 of its 3 cells the two crystals have mixed, so the interface isn't abrupt: the barrier there is that of the mixed layer found, and not of the contact's own crystal and face, and the interface energy includes the heat of that reaction, as far as this thin cell and short search let it go", "the search could add or remove atoms at the chemical potentials given, as if from a reservoir, and the interface energy includes what that gained; had the two crystals been their only source, with pure elements left over, the same cells would give 2.58 J/m², or less if those elements reacted in turn"]}, "run_times": ["structure search with the learned potential PET-MAD, 8 runs (140 to 236 atoms): 716 to 1,055 s each on 16 vCPUs (AMD EPYC, Intel Xeon).", "r²SCAN relaxation in our DFT code, 3 runs (158 to 236 atoms): 167 to 345 s each on 16 vCPUs (AMD EPYC, Intel Xeon).", "r²SCAN single point in our DFT code (158 atoms): 1,642 s on 16 vCPUs (Intel Xeon).", "r²SCAN single point in our DFT code, 2 runs (177 to 236 atoms): 225 to 356 s each on 16 vCPUs (AMD EPYC, Intel Xeon)."]}